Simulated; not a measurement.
{"formula": "Ti4NbZn", "space_group": "C2/m", "property": "electric field gradients and quadrupole couplings", "method": {"name": "r²SCAN", "program": "dft", "known_error": "In our tests on 74 crystals, none a known magnet or with a U, 83 quadrupole couplings lay typically 10% from the measured ones, but small ones can be far off, and in four salts with nearly degenerate d orbitals Fe's Mössbauer splittings were mostly 1.6 to 3 times too large."}, "notes": ["The gradients are for atoms at rest. Vzz is the tensor's principal value of largest size. A coupling is the size of eQVzz/h, for the isotope's tabulated quadrupole moment Q (Stone, IAEA, INDC(NDS)-0833, 2021). A site's number counts its element's sites in the structure's order.", "The gradients are those of the magnetic state, whose order, uneven filling of the orbitals or slight distortion can give a site a gradient or an asymmetry that the structure's symmetry forbids. Where it makes a site's atoms differ, the largest is given. An NQR line leaves out the hyperfine field of that order, which would split it."], "caution": "Some of these results are doubtful; see the notes after them.", "values": {"sites": {"Ti1": {"Vzz_1e21_V_per_m2": -0.8, "asymmetry": 0.19, "isotope": "49Ti", "quadrupole_coupling_size_MHz": 4.8, "highest_NQR_line_MHz": 1.03}, "Ti2": {"Vzz_1e21_V_per_m2": 0.92, "asymmetry": 0.6, "isotope": "49Ti", "quadrupole_coupling_size_MHz": 5.51, "highest_NQR_line_MHz": 1.13}, "Nb": {"Vzz_1e21_V_per_m2": 2.96, "asymmetry": 0.12, "Vzz_axis": "towards a neighbouring Zn", "isotope": "93Nb", "quadrupole_coupling_size_MHz": 22.9, "highest_NQR_line_MHz": 3.81}, "Zn": {"Vzz_1e21_V_per_m2": 1.31, "asymmetry": 0.96, "isotope": "67Zn", "quadrupole_coupling_size_MHz": 3.87, "highest_NQR_line_MHz": 1.03}}}, "structure": {"cell": {"a": 9.374, "b": 3.758, "c": 6.051, "beta": 110.52}, "sites": [["Ti", "4i", 0.3375, 0, 0.173], ["Ti", "4i", 0.3327, 0, 0.659], ["Nb", "2a", 0, 0, 0], ["Zn", "2c", 0, 0, 0.5]], "relaxed_in": "r²SCAN", "starting_structure": "a calculated one from the Alexandria database"}, "ground_state": {"method": "r²SCAN", "program": "dft", "energy_above_hull_meV_per_atom": 46, "magnetic_order": "antiferromagnetic", "kind_of_order_is_decided_in_this_method": false}, "notes_on_the_results": {"notes": ["By Löwdin's projections, Nb's d orbitals hold 4.74 electrons, and dxy + dx²−y² − (dxz + dyz)/2 − dz² is +0.01, with z along the axis of Vzz. These counts move charge from anions to cations, so they compare only between sites with like neighbours, and to about 0.03 electron. A positive imbalance makes Vzz more positive, but uneven p orbitals, which aren't counted, often outweigh it.", "At Ti1, Ti2 and Zn, a coarser mesh of k-points may change the gradient by up to a quarter, or by 0.04 × 10²¹ V/m² where it is small.", "Where the asymmetry is near 1, Vzz's sign and axis say little.", "The remaining notes are on the crystal's structure and ground state.", "The magnetic order is undecided, since the lowest states are too close to rank with confidence. DFT often gives a metal weak moments that the real one lacks, so this one's may not be real."]}, "run_times": {"this_property": ["r²SCAN single point with electric field gradients, 2 runs (12 atoms, spin-polarised): 28 s (432 k-points) and 54 s (972 k-points) on 16 vCPUs (AMD EPYC).", "r²SCAN single point (12 atoms, 432 k-points, spin-polarised): 2.3 min on 16 vCPUs (Intel Xeon).", "Together these used 58 vCPU-minutes."]}}